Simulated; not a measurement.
{"material": "amorphous SiO₂/largely crystalline HfO₂ with an oxide layer of Al, at 3.6×10¹⁴ cations/cm²", "family": "thinner and thicker dipole layers between amorphous silica and largely crystalline hafnia", "design": {"dopant": "Al", "codopant": null, "share": 50, "cations": 4}, "added_cations_1e14_per_cm2": {"Al": 3.63}, "method": "Learned potentials made this structure. NEP89 quenched the two films, and PET-MAD relaxed them, and then, with every mass set to 25 u, melted the middle of the stack at 5000 K, held it at 3200 K for 4.5 ps, cooled it to 1400 K in 9 ps and then to 100 K, and relaxed it. r²SCAN at 500 eV (PAW, Γ point, dipole correction) then relaxed it for up to 12 steps, towards 0.12 eV/Å. Atoms tagged 0 stayed where the potentials put them, and those tagged 2 moved as one body. The undoped stacks' and crystalline oxides' values were calculated beforehand in the DFT code, with the same PAW files. A threshold shift is the vacuum step of a blank, which is the same stack with a layer of HfO₂, less this stack's. The blank's layer has as many cations as this one. What HSE06 adds to the blank is taken from a blank with eight. No cell was tested for whether bonds still join the silica to the hafnia.", "check_against_measurements": "At this dose the method failed its check. With La, Al and Y, mean shifts from the blank were 0.165 V off, where predicting no shift gives 0.166, though the three came out in the measured order. From the stack with no layer, which wasn't the check's zero, they were 0.05 V off. The measured values were interpolated or scaled from other doses, and the other elements and quantities are unchecked at this one. Measured with Al alone, in other stacks: +40 mV for each 10¹⁴/cm² (Suarez-Segovia et al., IEEE Electron Device Letters), and +0.12 V for 0.56 nm of its oxide (Zheng et al., IEEE Transactions on Electron Devices, 2022).", "limits": "There is no silicon channel, gate metal or fixed charge, and the layer was put at the interface by hand. The potentials have no explicit long-range electrostatics. PET-MAD's energies favour large dipoles more than r²SCAN's do, so it probably exaggerates differences between layers. The slab's free faces can set its gap. The melt's height is fixed by an assumed volume for each oxide, which the added thickness mostly repeats.", "note": "This is one small glass. Its step scatters from glass to glass by 0.6 to 1.2 V, depending on the layer, so only the mean of many is a prediction. A state's shares are as the DFT code divides it among the atoms, and another division would give other shares.", "zero_of_the_shifts": "The blank only adds HfO₂ to HfO₂, which should shift nothing, yet its vacuum step lies 0.21 ± 0.05 V from that of the stack with no layer, for an unknown cause. So the zero of these shifts is unsure by about that much, and those from the blank were mostly more negative than the measured ones.", "threshold_shift_of_all_cells_V": {"mean": 0.254, "standard_error": 0.081, "cells": 128, "mean_from_the_stack_with_no_layer": 0.468}, "r2SCAN": {"vacuum_step_hafnia_less_silica_eV": -2.945, "slab_gap_eV": 3.456, "highest_filled_state_shares": {"Si": 0.03, "O": 0.96, "Hf": 0.0, "Al": 0.01}, "lowest_empty_state_shares": {"Si": 0.0, "O": 0.39, "Hf": 0.61, "Al": 0.0}, "threshold_shift_V": 1.501, "largest_force_left_eV_per_angstrom": 0.069, "dopants": {"Al": {"effective_coordination_number": 3.81, "oxygen_bond_angstrom": 1.769, "share_of_its_oxygens_on_Si": 0.57, "share_of_its_oxygens_on_Hf": 0.57}}, "Si_O_Si_bridges": 41, "oxygens_on_one_Si": 14, "O_O_bonds": 0}, "structure_from_the_learned_potentials": {"cell_angstrom": [10.5, 10.5, 28.0], "elements": "Si O O O O O O Si O Si O O Si O Si Si O O O O O O O Si O Si Si Si O Si O O Si O Si O O O Si Si O O O O O O Si Si O O O O O O Si Si O O O O O Si Si O O O O Si O Si O Si Hf O O Hf O O Hf Hf Hf O O Hf O O Hf O O O O O O Hf Hf O O Hf O O O O O O O O Hf O O Hf O O Hf Hf O O Hf O O O O O O Hf O Hf O O O Hf O O O Hf Hf Hf Hf O O O O O Hf Hf O O O Al Al O Al O O Al", "tags": "1110101010101110100110010101011000111110100101100001110011010011010000012111122211122211212122121112111211122212212212112221211112122121212122221111111111", "positions_angstrom": [[5.784, 2.262, 11.427], [2.403, 10.201, 11.399], [1.839, 6.84, 14.798], [4.388, 4.452, 6.351], [2.861, 7.861, 12.212], [7.135, 4.186, 6.284], [2.011, 2.09, 12.136], [8.097, 5.47, 6.659], [7.256, 2.454, 12.175], [2.338, 1.19, 6.095], [6.265, 1.511, 10.059], [5.652, 2.505, 7.728], [5.59, 6.26, 9.33], [7.008, 6.435, 10.12], [10.165, 3.029, 15.047], [0.326, 8.301, 8.72], [8.26, 7.877, 12.091], [5.387, 7.601, 8.328], [7.51, 8.94, 7.262], [4.961, 2.603, 16.512], [3.927, 5.523, 12.967], [2.685, 3.723, 8.063], [7.8, 0.941, 7.852], [1.15, 3.205, 11.304], [9.202, 10.196, 5.706], [6.308, 2.554, 15.543], [0.176, 9.542, 6.038], [3.849, 4.898, 11.483], [9.549, 5.746, 5.958], [3.117, 1.138, 11.399], [9.553, 6.141, 10.621], [5.148, 8.707, 6.066], [6.307, 1.23, 8.5], [0.181, 9.492, 7.652], [1.844, 8.675, 11.308], [4.962, 3.677, 11.322], [9.51, 8.456, 9.673], [4.319, 5.979, 10.304], [8.296, 5.471, 9.809], [5.132, 10.328, 6.323], [0.82, 4.021, 14.531], [1.743, 5.409, 6.123], [5.978, 4.854, 8.564], [2.251, 4.456, 11.24], [0.517, 6.892, 7.93], [3.331, 1.699, 9.858], [8.461, 3.56, 11.827], [0.481, 6.482, 6.356], [0.49, 7.967, 5.57], [2.345, 2.781, 5.637], [3.814, 0.568, 5.777], [6.297, 3.94, 14.755], [1.638, 8.4, 9.698], [10.109, 3.258, 11.935], [2.765, 4.144, 6.493], [6.256, 7.944, 6.998], [8.169, 3.935, 10.288], [7.918, 6.857, 14.652], [8.501, 5.274, 8.234], [4.628, 1.247, 12.05], [6.557, 0.323, 5.66], [7.849, 10.387, 6.591], [7.735, 8.171, 13.575], [0.342, 8.287, 11.903], [1.267, 0.123, 5.466], [0.978, 2.706, 9.747], [5.297, 0.058, 7.948], [2.272, 2.344, 8.808], [1.971, 1.234, 7.679], [5.749, 4.013, 7.174], [7.004, 6.656, 6.379], [9.538, 7.7, 11.125], [10.016, 2.22, 22.099], [2.366, 2.112, 17.017], [7.233, 3.971, 18.886], [0.571, 5.831, 18.455], [9.986, 0.657, 18.219], [3.618, 3.969, 22.526], [2.175, 7.468, 21.004], [4.766, 5.717, 22.092], [3.355, 3.912, 17.34], [6.719, 8.967, 16.45], [7.332, 5.628, 16.955], [10.014, 5.719, 22.108], [6.016, 5.718, 20.507], [6.058, 0.467, 22.473], [0.745, 2.166, 18.396], [1.764, 9.198, 16.809], [8.866, 7.47, 22.535], [4.151, 7.69, 15.05], [8.869, 0.476, 22.534], [7.158, 0.467, 18.869], [8.867, 3.968, 22.529], [4.764, 9.215, 22.098], [0.351, 9.364, 18.295], [0.765, 9.213, 20.523], [4.74, 3.835, 18.754], [8.655, 4.074, 17.282], [2.02, 3.972, 18.88], [0.809, 3.971, 22.472], [4.293, 10.362, 15.517], [8.148, 4.85, 12.721], [9.946, 4.11, 18.776], [3.293, 9.216, 20.71], [9.758, 7.478, 18.492], [9.95, 5.906, 16.532], [2.953, 7.391, 16.704], [8.545, 2.22, 20.71], [0.809, 0.469, 22.472], [7.431, 7.47, 21.001], [6.796, 1.138, 14.927], [3.617, 7.467, 22.525], [10.016, 9.219, 22.11], [5.932, 5.584, 18.426], [8.544, 9.222, 20.723], [3.29, 5.718, 20.709], [8.544, 0.225, 15.441], [0.772, 2.218, 20.517], [4.195, 8.679, 17.706], [4.707, 0.603, 18.375], [0.764, 5.722, 20.521], [3.296, 2.216, 20.716], [6.058, 3.974, 22.473], [6.008, 2.161, 18.431], [3.618, 0.466, 22.529], [5.941, 9.369, 18.371], [1.904, 0.384, 18.879], [4.346, 5.856, 17.253], [1.911, 5.404, 16.831], [7.432, 0.47, 21.006], [6.953, 7.502, 18.7], [8.543, 5.721, 20.72], [6.057, 7.464, 22.468], [8.371, 7.489, 16.899], [7.429, 3.971, 21.001], [3.211, 0.188, 17.073], [4.764, 2.218, 22.105], [9.381, 9.226, 16.69], [6.018, 2.224, 20.522], [6.224, 8.672, 13.647], [0.808, 7.47, 22.482], [6.018, 9.214, 20.516], [2.18, 3.967, 21.0], [2.181, 0.466, 21.002], [8.818, 3.984, 15.143], [1.936, 7.339, 18.74], [9.818, 1.519, 14.626], [7.616, 5.04, 14.32], [3.232, 6.977, 13.628], [8.677, 9.376, 14.132], [0.844, 5.548, 15.374], [7.413, 2.473, 16.87], [10.335, 2.914, 16.683], [5.344, 9.033, 15.092]]}, "structure_after_r2SCAN": {"cell_angstrom": [10.5, 10.5, 28.0], "elements": "Si O O O O O O Si O Si O O Si O Si Si O O O O O O O Si O Si Si Si O Si O O Si O Si O O O Si Si O O O O O O Si Si O O O O O O Si Si O O O O O Si Si O O O O Si O Si O Si Hf O O Hf O O Hf Hf Hf O O Hf O O Hf O O O O O O Hf Hf O O Hf O O O O O O O O Hf O O Hf O O Hf Hf O O Hf O O O O O O Hf O Hf O O O Hf O O O Hf Hf Hf Hf O O O O O Hf Hf O O O Al Al O Al O O Al", "tags": "1110101010101110100110010101011000111110100101100001110011010011010000012111122211122211212122121112111211122212212212112221211112122121212122221111111111", "positions_angstrom": [[5.826, 2.25, 11.423], [2.477, 10.171, 11.403], [2.037, 6.807, 14.82], [4.388, 4.452, 6.351], [2.949, 7.831, 12.181], [7.135, 4.186, 6.284], [2.042, 2.052, 12.139], [8.097, 5.47, 6.659], [7.298, 2.443, 12.183], [2.338, 1.19, 6.095], [6.294, 1.496, 10.063], [5.652, 2.505, 7.728], [5.611, 6.261, 9.324], [7.034, 6.422, 10.124], [10.382, 2.958, 15.011], [0.326, 8.301, 8.72], [8.374, 7.803, 12.103], [5.387, 7.601, 8.328], [7.51, 8.94, 7.262], [5.208, 2.517, 16.524], [4.025, 5.492, 12.974], [2.685, 3.723, 8.063], [7.8, 0.941, 7.852], [1.195, 3.186, 11.318], [9.202, 10.196, 5.706], [6.539, 2.487, 15.533], [0.176, 9.542, 6.038], [3.904, 4.879, 11.482], [9.549, 5.746, 5.958], [3.16, 1.123, 11.388], [9.613, 6.094, 10.598], [5.148, 8.707, 6.066], [6.307, 1.23, 8.5], [0.181, 9.492, 7.652], [1.92, 8.65, 11.28], [5.016, 3.666, 11.322], [9.534, 8.441, 9.697], [4.353, 5.969, 10.316], [8.321, 5.458, 9.803], [5.132, 10.328, 6.323], [1.045, 3.952, 14.521], [1.743, 5.409, 6.123], [5.978, 4.854, 8.564], [2.301, 4.433, 11.283], [0.517, 6.892, 7.93], [3.347, 1.705, 9.858], [8.51, 3.539, 11.82], [0.481, 6.482, 6.356], [0.49, 7.967, 5.57], [2.345, 2.781, 5.637], [3.814, 0.568, 5.777], [6.508, 3.908, 14.813], [1.663, 8.408, 9.677], [10.158, 3.235, 11.962], [2.765, 4.144, 6.493], [6.256, 7.944, 6.998], [8.203, 3.922, 10.292], [8.133, 6.812, 14.686], [8.501, 5.274, 8.234], [4.664, 1.244, 12.055], [6.557, 0.323, 5.66], [7.849, 10.387, 6.591], [7.923, 8.106, 13.592], [0.435, 8.222, 11.893], [1.267, 0.123, 5.466], [0.994, 2.704, 9.767], [5.297, 0.058, 7.948], [2.272, 2.344, 8.808], [1.971, 1.234, 7.679], [5.749, 4.013, 7.174], [7.004, 6.656, 6.379], [9.629, 7.643, 11.114], [10.298, 2.162, 22.083], [2.614, 2.064, 17.016], [7.514, 3.912, 18.87], [0.838, 5.773, 18.441], [10.246, 0.607, 18.279], [3.9, 3.911, 22.51], [2.458, 7.41, 20.988], [5.049, 5.659, 22.076], [3.626, 3.858, 17.329], [6.954, 8.942, 16.437], [7.594, 5.576, 16.949], [10.296, 5.661, 22.092], [6.298, 5.66, 20.491], [6.34, 0.409, 22.457], [0.999, 2.121, 18.373], [2.007, 9.139, 16.81], [9.148, 7.413, 22.518], [4.347, 7.663, 15.023], [9.152, 0.418, 22.518], [7.419, 0.411, 18.854], [9.149, 3.91, 22.513], [5.047, 9.157, 22.082], [0.607, 9.308, 18.295], [1.048, 9.155, 20.506], [5.018, 3.781, 18.737], [8.916, 4.017, 17.262], [2.313, 3.915, 18.874], [1.091, 3.913, 22.456], [4.522, 10.332, 15.508], [8.227, 4.835, 12.72], [10.227, 4.045, 18.753], [3.576, 9.158, 20.694], [10.027, 7.418, 18.481], [10.2, 5.837, 16.533], [3.196, 7.334, 16.682], [8.827, 2.163, 20.694], [1.092, 0.412, 22.456], [7.713, 7.412, 20.985], [7.023, 1.079, 14.903], [3.9, 7.41, 22.509], [10.299, 9.161, 22.093], [6.198, 5.527, 18.41], [8.826, 9.164, 20.707], [3.572, 5.66, 20.693], [8.757, 0.156, 15.43], [1.055, 2.16, 20.501], [4.447, 8.632, 17.679], [4.967, 0.545, 18.364], [1.046, 5.664, 20.504], [3.579, 2.159, 20.7], [6.341, 3.916, 22.457], [6.274, 2.099, 18.414], [3.901, 0.408, 22.513], [6.186, 9.32, 18.361], [2.173, 0.328, 18.877], [4.595, 5.811, 17.262], [2.158, 5.33, 16.815], [7.714, 0.413, 20.99], [7.218, 7.452, 18.688], [8.825, 5.663, 20.703], [6.34, 7.406, 22.452], [8.629, 7.447, 16.891], [7.711, 3.913, 20.984], [3.456, 0.142, 17.063], [5.047, 2.16, 22.089], [9.613, 9.198, 16.725], [6.301, 2.166, 20.506], [6.425, 8.624, 13.67], [1.09, 7.412, 22.466], [6.301, 9.156, 20.499], [2.462, 3.909, 20.984], [2.463, 0.409, 20.986], [9.048, 3.933, 15.12], [2.206, 7.27, 18.742], [10.025, 1.445, 14.608], [7.814, 5.001, 14.345], [3.376, 6.974, 13.596], [8.895, 9.29, 14.15], [1.083, 5.474, 15.361], [7.665, 2.405, 16.847], [10.559, 2.83, 16.653], [5.548, 8.996, 15.093]]}, "run_times": ["melt and quench of 2 cells with the learned potential PET-MAD, 64 runs (154 atoms): 1,910 to 7,190 s each on 4 vCPUs (AMD EPYC, Intel Xeon).", "r²SCAN relaxation, 128 runs (154 atoms): 103 to 840 s each on 16 vCPUs (AMD EPYC, Intel Xeon).", "HSE06 single point, 4 runs (154 atoms): 361 to 595 s each on 16 vCPUs (AMD EPYC)."]}